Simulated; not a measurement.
{"step": "CH3CH2CH2CH* → CH3CH2CH2C* + H*", "face": "CoSi₂(111)", "about": "Part of a network of reactions for the thermal atomic layer deposition of CoSi2 on itself. The slab was cut from the crystal at rev-vdW-DF2's lattice (a = 5.349 Å), and is 10.7 Å thick, with its lowest 50% of atoms held and Si outermost. In rev-vdW-DF2 it had the lowest surface energy of 18 endings of 9 low-index faces that aren't polar, each in its smallest cell, at chemical potentials midway between those of the film's equilibria with its two neighbouring solids. In rev-vdW-DF2's tests of this slab with Cl, CO and an adatom, a finer k-mesh than the energies' moved an energy of adsorption by up to 0.02 eV (1.6%), a wider cell (where the site was the same) by 0.01 eV (1.2%), and more held layers by 0.09 eV (7.5%), where the percentages are of those energies' mean size.", "method": "Plane-wave PAW DFT in our DFT code. rev-vdW-DF2 made the structures and vibrations, from starts that learned potentials proposed, and r²SCAN+rVV10, optB88-vdW and RPBE are single points on those structures. optB88-vdW is close kin to rev-vdW-DF2, so their agreement shows little, and RPBE has no dispersion, so it binds large fragments too weakly. A star marks what is adsorbed. Each fragment is alone in its cell on a clean face, where a film that grows is crowded and rough. Energies are electronic, with no zero-point energy unless they say so. The slab is Co36Si72, with its lowest 54 atoms held, in a cell of 1.12 nm² by 30 Å, with a dipole correction. Its k-mesh is 2×2 shifted for structures and 3×3 shifted for energies, which are extrapolated from a Gaussian smearing of 0.2 eV. Each energy had a search for lower electronic states. rev-vdW-DF2's also tested for a magnet, and the other methods have spin only where it found one. Wavenumbers are with the slab held still, so by the reduced mass the stretch of a bond to one of its atoms is too low, by up to about half where that atom is much the lighter. Reactants and products are each at their lowest found, and apart, from runs that aren't among those timed here. Atoms count as bonded within 1.22 times the sum of their covalent radii plus 0.1 Å, and hollows of different stacking aren't told apart.", "search": "The learned potential PET-MAD began 18 scans and 40 guesses with the bonds half made, and refined the lowest, which it also tried at 24 other places. Another learned potential climbed from 32 copies of the lowest tops. DFT tried 4 of the lowest paths, and a lower one may exist. Moves between sites and conformers are taken to be faster than the step. One calculator jumped between all these structures, which is the likely cause of any warning on its trajectory's energy.", "known_errors": ["Against 15 barriers of small molecules on Ru, Rh, Ir and NiAl, derived from measurements (three are those of functionals that match molecular beams, one of them RPBE), the mean absolute error was 0.41 eV (46% of the mean size) in rev-vdW-DF2, 0.50 (55%) in r²SCAN+rVV10, 0.35 (39%) in optB88-vdW and 0.16 (18%) in RPBE. On average rev-vdW-DF2 put the 7 from the gas 0.56 eV (77%) too low, the 5 splittings on the surface 0.29 eV (31%) too low and the 3 recombinations 0.28 eV (22%) too high. In rev-vdW-DF2, 29 differences between them of over 0.2 eV (0.87 on average) were 58% off, and 86% had the right sign. So rev-vdW-DF2 missed our pass mark (0.2 eV and 25%, with differences under 50% off and 85% right in sign). RPBE met it. Trends between faces are barely tested. No measured case had a halogen, a precursor or a large ligand, or was on Mo or a silicide.", "A random 162 steps were searched again on PET-MAD alone, about three times as hard and from another seed. In rev-vdW-DF2 its top was over 0.1 eV lower (about 14% of a typical barrier) in 24, and that much higher in 11. Only 10 of the lower ones were converged saddles that lead to the products, and those were at most 0.5 eV lower.", "As a test of the program alone, VASP made r²SCAN+rVV10 single points on the same structures for 1099 steps of smaller fragments without spin. Its barriers differed from our DFT code's by a mean 0.004 eV (0.6% of their mean size), and by at most 0.03."], "outcome": "The top is a saddle that was converged on DFT's forces, with a negative curvature along its mode. DFT relaxations from its two sides gave the structures before and after it. Those could stop at 0.05 eV/Å, so either may be a shelf and no true minimum.", "top_above_the_reactants_eV": {"rev-vdW-DF2": 1.37, "r²SCAN+rVV10": 1.35, "optB88-vdW": 1.42, "RPBE": 1.36, "range": "0.07 eV, 5% of their mean size (0.07 eV without RPBE)"}, "reaction_energy_eV": {"rev-vdW-DF2": 0.67, "r²SCAN+rVV10": 0.6, "optB88-vdW": 0.7, "RPBE": 0.65, "range": "0.10 eV, 15% of their mean size (0.10 eV without RPBE)", "signs": "agree"}, "rates": {"about": "By transition-state theory, at kT/h over the highest in free energy of the top and the two sides, with no tunnelling, diffusion or count of equivalent paths. Where two fragments meet, a constant is per site, and is to be multiplied by both coverages. The adsorbate's atoms vibrate harmonically on a rigid slab, with imaginary modes and those under 50 cm⁻¹ raised to that, which understates the entropy of what is loosely bound.", "°C": [200, 300, 400], "forward": {"rev-vdW-DF2_zero_point_change_to_the_top_eV": -0.16, "rev-vdW-DF2_prefactor_over_the_top_at_300_°C_per_s": "8.3e+12", "log10_rate_constant_per_s": {"rev-vdW-DF2": [-0.1, 2.3, 3.9], "r²SCAN+rVV10": [0.1, 2.4, 4.0], "optB88-vdW": [-0.6, 1.8, 3.5], "RPBE": [0.0, 2.3, 4.0], "range": [0.7, 0.6, 0.5], "range_without_RPBE": [0.7, 0.6, 0.5]}}, "backward": {"rev-vdW-DF2_zero_point_change_to_the_top_eV": -0.03, "rev-vdW-DF2_prefactor_over_the_top_at_300_°C_per_s": "7.9e+12", "log10_rate_constant_per_s": {"rev-vdW-DF2": [5.7, 7.0, 7.9], "r²SCAN+rVV10": [5.2, 6.5, 7.5], "optB88-vdW": [5.5, 6.8, 7.8], "RPBE": [5.5, 6.9, 7.8], "range": [0.5, 0.5, 0.4], "range_without_RPBE": [0.5, 0.5, 0.4]}}}, "in_rev-vdW-DF2": {"apart": {"CH3CH2CH2CH*": "C to 1 Co and 1 Si", "CH3CH2CH2C*": "C to 1 Co and 1 Si", "H*": "H to 1 Co and 1 Si"}, "along_the_path": {"before": {"eV_against_the_top_on_the_structures_mesh": -1.33, "parting_C1–H2_Å": 1.1, "bonded": "C to 1 Co and 1 Si"}, "top": {"eV_against_the_top_on_the_structures_mesh": 0.0, "parting_C1–H2_Å": 1.59, "bonded": "C to 1 Co and 1 Si; H to 1 Co and 1 Si"}, "after": {"eV_against_the_top_on_the_structures_mesh": -0.13, "parting_C1–H2_Å": 2.12, "bonded": "C to 1 Co and 1 Si; H to 1 Co and 1 Si"}}, "at_the_top": {"bonds_to_the_slab_Å": {"C1–Si(s)": [1.83], "C1–Co(s)": [1.85], "H2–Co(s)": [1.56], "H2–Si(s)": [1.87]}, "own_bonds_Å": {"C1–C3": 1.48, "C3–C6": 1.54, "C6–C9": 1.53}, "bader_charge_e": -0.91, "bader_charges_e": {"C1": -0.93, "C3": 0.05, "C6": 0.06, "C9": 0.02}, "work_function_eV": {"clean": 5.15, "with_it": 4.47}, "d_band_centre_of_the_bonded_atoms_when_clean_eV": -1.26, "largest_move_of_a_slab_atom_Å": 0.34, "wavenumbers_cm-1": "767i 42 55 107 120 214 277 344 365 458 577 584 762 826 864 1003 1020 1067 1147 1172 1230 1298 1315 1364 1383 1430 1446 1447 1688 2867 2913 2927 2934 2964 2990 3010", "structure_Å": "C1 0.00 0.00 1.22; H2 1.57 -0.16 1.03; C3 -0.05 0.40 2.64; H4 -0.84 1.18 2.70; H5 0.89 0.89 2.96; C6 -0.41 -0.75 3.59; H7 -1.38 -1.18 3.28; H8 -0.55 -0.34 4.60; C9 0.66 -1.84 3.61; H10 1.63 -1.44 3.92; H11 0.79 -2.29 2.61; H12 0.39 -2.65 4.30; Co(s) 0.95 0.28 -0.34; Si(s) -1.11 -0.93 0.11; Si(s) 2.98 -0.88 0.02"}}, "run_times": ["a search for a fragment's poses with the learned potential PET-MAD (120 atoms): 627 s on 16 vCPUs (AMD EPYC).", "a search for a step's saddles with the learned potential PET-MAD (120 atoms): 635 s on 16 vCPUs (Intel Xeon).", "rev-vdW-DF2 search for a saddle and its ends in our DFT code, with the learned potential PET-MAD choosing the steps, 2 runs (120 atoms): 2,909 to 3,426 s each on 16 vCPUs (Intel Xeon).", "rev-vdW-DF2 relaxation of a slab in our DFT code (108 atoms): 32 s on 16 vCPUs (AMD EPYC).", "rev-vdW-DF2 single point on a slab in our DFT code, with a search for lower electronic states, 3 runs (108 to 120 atoms): 27 to 418 s each on 16 vCPUs (AMD EPYC).", "r²SCAN+rVV10 single point on a slab in our DFT code, with a search for lower electronic states, 2 runs (108 to 120 atoms): 159 to 290 s each on 16 vCPUs (AMD EPYC).", "optB88-vdW single point on a slab in our DFT code, with a search for lower electronic states, 2 runs (108 to 120 atoms): 43 to 68 s each on 16 vCPUs (AMD EPYC).", "RPBE single point on a slab in our DFT code, with a search for lower electronic states, 2 runs (108 to 120 atoms): 38 to 102 s each on 16 vCPUs (AMD EPYC, Intel Xeon).", "searches for saddles and their ends with a learned potential, and not DFT (120 atoms): 27 s on one shared H100.", "rev-vdW-DF2 force constants of an adsorbate by finite differences in our DFT code, 2 runs (120 atoms): 655 to 1,312 s each on 16 vCPUs (AMD EPYC, Intel Xeon)."]}